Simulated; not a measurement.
{"formula": "LaMoMnSi2", "space_group": "I-4m2", "property": "orbital make-up of the electronic states", "method": {"name": "r²SCAN, with Löwdin's projections of the states", "program": "our DFT code", "known_error": "In our tests on 61 crystals, our DFT code and VASP agreed within 0.05 eV on a centre and 1 point on a share nine times in ten, but another choice of orbitals often changes a share by 10 to 60% of itself, and typically moves a centre by 0.1 eV, or by 0.3 for an early metal's d and 0.7 for a metal's p."}, "notes": ["Our DFT code projects the states on free atoms' orbitals, made orthogonal by Löwdin's method, and our own script averages over energy, so counts and shares are approximate.", "A shell's centre is the mean energy of the middle 80% of its filled states, over all its element's atoms, and its marks are the means around their 10% and 90% points. Its count includes its share of the bonds, so a formally empty shell has one too.", "Energies are from the Fermi level, and states are counted down to −12 eV, or −17 for La 5d, Mo 4d and Si 3p. A shell may have gaps between its marks, so its centre is a mean and needn't be a level. Weight in a distant band can pull a mark far out, and the centre too.", "Densities of states are of both spins, and are converged to about 5%, except beside narrow peaks and in dips. Those at the Fermi level are averaged over about 0.1 eV, so beside a steep edge they take in its tail.", "The rest of the states lies in shells that aren't named, such as most elements' outer s, or in no orbital, as between the atoms. Most metals' empty p shells aren't projected on, so their neighbours' counts and shares take in part of that weight.", "The d shell of La is wide enough to take in part of the neighbours' states, so its weight in the filled states and at the Fermi level can be too high.", "The f shell of La is empty in the free atom, so its count is mixed in from other states, and its weight in the filled states and at the Fermi level depends much on the projection.", "The remaining notes are on the crystal's structure and ground state.", "r²SCAN can give a metal moments that are too large, or that the real one lacks, and can choose the wrong order."], "structure": {"cell": {"a": 4.088, "c": 11.171}, "sites": [["La", "2a", 0, 0, 0], ["Mo", "2c", 0, 0.5, 0.25], ["Mn", "2d", 0, 0.5, 0.75], ["Si", "4e", 0, 0, 0.3817]], "relaxed_in": "r²SCAN", "starting_structure": "a calculated one from the Alexandria database"}, "values": {"filled_shells": {"La 5d": {"electrons_per_atom": 2.3, "centre_eV": -2.67, "lower_mark_eV": -7.7, "upper_mark_eV": -0.4}, "La 4f": {"electrons_per_atom": 0.2, "centre_eV": -1.79, "lower_mark_eV": -5.0, "upper_mark_eV": -0.3}, "Mo 4d": {"electrons_per_atom": 5.5, "centre_eV": -2.12, "lower_mark_eV": -5.0, "upper_mark_eV": -0.5}, "Mn 3d": {"electrons_per_atom": 5.6, "centre_eV": -2.68, "lower_mark_eV": -4.0, "upper_mark_eV": -0.8}, "Si 3p": {"electrons_per_atom": 3.0, "centre_eV": -2.95, "lower_mark_eV": -5.6, "upper_mark_eV": -1.1}}, "states_at_the_fermi_level_per_eV_per_atom": 0.53, "mean_states_per_eV_per_atom_in_ranges_from_the_fermi_level": {"−1.5 to 0 eV": 0.65, "−0.3 to 0 eV": 0.49, "0 to 0.3 eV": 0.67, "0 to 1.5 eV": 0.62}, "shares_at_the_fermi_level_percent": {"Mo 4d": 39, "La 5d": 21, "Mn 3d": 19, "Si 3p": 10, "La 4f": 2, "the rest": 8}, "states_at_the_fermi_level_per_eV_per_atom_of_its_element": {"La 5d": 0.56, "La 4f": 0.056, "Mo 4d": 1.02, "Mn 3d": 0.51, "Si 3p": 0.14}}, "ground_state": {"method": "r²SCAN", "program": "our DFT code", "energy_above_hull_meV_per_atom": 65, "magnetic_order": "ferrimagnetic"}, "notes_on_the_results": {"notes": ["Within 1.5 eV of the Fermi level the density of states, per eV and atom and averaged over about 0.1 eV, is highest (0.94) at −0.75 eV. It stays above half of that from −1.38 to −0.12 eV. Within 1.5 eV of the Fermi level it is lowest (0.40) at +0.45 eV."]}, "run_times": {"this_property": ["Our DFT code, r²SCAN single point with density of states (5 atoms, 9×9×9 k-mesh, 17×17×17 k-mesh for the density of states, spin-polarised): 40 s on 16 vCPUs (AMD EPYC)."]}}